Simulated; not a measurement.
{"formula": "CoCl2·6H2O", "space_group": "C2/m", "property": "band gap", "method": {"name": "HSE06, without phonons or spin–orbit coupling", "program": "dft", "known_error": "In our tests on 44 magnetic insulators of 3d metals, HSE06 missed the measured gap, mostly an edge of absorption, by 0.7 eV on average, and was usually too wide."}, "notes": ["Whether the gap is direct is judged in the zone of the magnetic cell, which is twice as large as the crystal's primitive cell and folds its bands.", "Excitations within a partly filled d shell can absorb light far below this gap.", "The remaining notes are on the crystal's structure and ground state.", "r²SCAN+U+rVV10 can choose the wrong magnetic order, or give one to a crystal that really has none."], "values": {"band_gap_eV": 4.97, "gap_type": "direct", "least_direct_gap_eV": 4.97, "sizes_of_the_largest_moments_within_atomic_spheres_μB": {"Co": 2.63}}, "structure": {"cell": {"a": 10.326, "b": 6.977, "c": 6.429, "beta": 123.36}, "sites": [["Co", "2a", 0, 0, 0], ["O", "4i", 0.2885, 0, 0.7079], ["O", "8j", 0.0341, 0.2044, 0.2607], ["H", "4i", 0.1857, 0, 0.555], ["H", "4i", 0.274, 0, 0.8465], ["H", "8j", 0.0561, 0.2687, 0.7592], ["H", "8j", 0.1056, 0.3088, 0.2831], ["Cl", "4i", 0.2798, 0, 0.1808]], "relaxed_in": "r²SCAN+U+rVV10 (U = 2.3 eV on Co)", "starting_structure": "a calculated one from the Materials Project"}, "ground_state": {"method": "r²SCAN+U+rVV10", "program": "dft", "energy_above_hull_meV_per_atom": 0, "band_gap_eV": 3.85, "magnetic_order": "antiferromagnetic"}, "run_times": {"this_property": ["HSE06 single point with band energies (42 atoms, 18 k-points, bands at 4 k-points, spin-polarised): 37 s on 16 vCPUs (AMD EPYC)."]}}